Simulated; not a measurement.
{"formula": "MgNiGeO4", "space_group": "Imma", "property": "dielectric response", "method": {"name": "r²SCAN+U (U = 2.4 eV on Ni) finite displacements for the vibrations and the Born charges, by forces and Berry phases, and HSE06 perturbation theory for the electronic permittivity, at 0 K, in its magnetic order", "program": "dft", "known_error": "In our tests of this method on magnetic insulators in which HSE06 gave a value, most of them with a U, the electronic permittivity was typically 5% from the measured one (12 crystals, whose mean errors reached 10%), and the static one typically 7% (15, many measured at room temperature, whose mean errors reached 21%)."}, "notes": ["The indices and the reflectance, at normal incidence, hold well below the gap and above the vibrations, and the polarisability is by Clausius and Mossotti's relation. A single permittivity is a mean over directions, and the single index and the reflectance follow from the mean electronic permittivity. The principal indices are listed lowest first, and the birefringence is their spread.", "Tensors have x along a and y in the plane of a and b, and a Born tensor is that of the atom at its site's listed position, with a row for each direction of the field. An element's sites are numbered in the structure's order.", "The listed frequencies are harmonic, at Γ and transverse, with each degenerate set given once. Stability away from Γ wasn't calculated.", "The remaining notes are on the crystal's structure and ground state.", "In our tests on oxides of divalent Mn or Ni, the gap in r²SCAN with a U was mostly too narrow, by up to 1.8 eV.", "r²SCAN+U can choose the wrong magnetic order, or give one to a crystal that really has none."], "caution": "Some of these results are doubtful; see the notes after them.", "values": {"static_permittivity": 8.26, "electronic_permittivity": 3.61, "ionic_permittivity": 4.64, "refractive_index": 1.9, "principal_refractive_indices": [1.883, 1.9, 1.921], "birefringence": 0.038, "reflectance_below_the_gap": 0.096, "electronic_polarisability_Å3_per_formula_unit": 7.78, "static_permittivity_tensor": [[8.02, 0, 0], [0, 8.56, 0], [0, 0, 8.19]], "electronic_permittivity_tensor": [[3.54, 0, 0], [0, 3.69, 0], [0, 0, 3.61]], "born_charges_e": [{"site": "Mg", "mean": 2.18, "tensor": [[2.35, 0, 0], [0, 1.99, -0.03], [0, -0.02, 2.21]]}, {"site": "Ni", "mean": 2.06, "tensor": [[1.96, 0, -0.38], [0, 2.21, 0], [-0.36, 0, 2.0]]}, {"site": "Ge", "mean": 3.44, "tensor": [[3.14, 0, 0], [0, 3.72, 0], [0, 0, 3.45]]}, {"site": "O1", "mean": -1.95, "tensor": [[-1.65, 0, 0], [0, -2.45, 0.53], [0, 0.46, -1.74]]}, {"site": "O2", "mean": -1.89, "tensor": [[-2.08, 0, 0.43], [0, -1.51, 0], [0.5, 0, -2.08]]}], "infrared_active_frequencies_cm-1": [180, 199, 202, 217, 247, 270, 351, 390, 390, 398, 420, 425, 436, 449, 483, 505, 654, 664, 677, 751], "permittivity_that_each_adds": [0.01, 0.01, 0.09, 0.1, 0.13, 0.01, 0.51, 0.9, 0.46, 0.5, 0.17, 0.0, 0.03, 0.6, 0.09, 0.03, 0.38, 0.33, 0.29, 0.01], "other_optical_frequencies_cm-1": [179, 211, 211, 212, 294, 328, 332, 336, 343, 344, 422, 507, 508, 512, 516, 657, 670, 685, 767], "highest_polar_longitudinal_frequency_cm-1": 797}, "structure": {"cell": {"a": 5.808, "b": 5.851, "c": 8.236}, "sites": [["Mg", "4a", 0, 0, 0], ["Ni", "4c", 0.25, 0.25, 0.25], ["Ge", "4e", 0, 0.25, 0.6227], ["O", "8h", 0, 0.0024, 0.749], ["O", "8i", 0.2488, 0.25, 0]], "relaxed_in": "r²SCAN+U (U = 2.4 eV on Ni)", "starting_structure": "a calculated one from the Alexandria database"}, "ground_state": {"method": "r²SCAN+U", "program": "dft", "energy_above_hull_meV_per_atom": 0, "magnetic_order": "antiferromagnetic"}, "notes_on_the_results": {"notes": ["Those differ slightly, which adds to the error of any difference between the runs, and can by itself fail a check.", "Perturbation theory here doesn't take r²SCAN with spin, so the electronic permittivity is HSE06's, on the same structure. The field's k-mesh was a little too coarse. So HSE06's response is corrected by half of the change that PBEsol+U shows from that mesh to a converged one, since HSE06's electronic permittivity changed by about that share in our tests. Uncorrected, the mean electronic permittivity is 3.56.", "Of the 4.64 that the ions add to the mean permittivity, 0.90 comes from the vibration at 390 cm⁻¹ (kinetic energy 52% O, 33% Mg and 13% Ni), 0.60 from that at 449 cm⁻¹ (49% Mg and 41% O) and 0.51 from that at 351 cm⁻¹ (37% Ni, 28% O, 24% Mg and 11% Ge). The lowest vibration that adds 0.1 or more is at 217 cm⁻¹ (55% Ni, 21% Ge and 15% O), and adds 0.10. The polar vibrations' mean frequency, weighted by what each adds and taken over inverse squares, is 394 cm⁻¹.", "The lowest optical vibration's kinetic energy is 79% Ni and 12% Mg, and the highest one's 100% O.", "The structure's symmetry forbids piezoelectricity.", "For comparison, the crystal was relaxed again and calculated wholly in PBEsol, with a U of 6.2 eV on Ni. Its volume there is 0.4% larger. Its gap on the k-mesh is then 2.48 eV. That gives a mean electronic permittivity of 4.07 and a static one of 8.93, with the lowest vibration at 173 cm⁻¹. That relaxation, and any run in PBEsol with phonons or Berry phases, count in this record's times, but not in its values."]}, "run_times": {"this_property": ["r²SCAN+U finite-difference Γ-point phonons with their ground state (28 atoms, 36 k-points, spin-polarised): 3.9 min on 16 vCPUs (AMD EPYC).", "r²SCAN+U single point with Berry-phase polarisation, 3 runs (28 atoms, 48 k-points, spin-polarised): 27 to 39 s each on 4 vCPUs (AMD EPYC), summing to 1.8 min.", "r²SCAN+U single point with Berry-phase polarisation, 13 runs (28 atoms, 48 k-points, spin-polarised): 15 to 55 s each on 16 vCPUs, summing to 4.6 min.", "HSE06 single point (28 atoms, 8 k-points, spin-polarised): 21 s on 16 vCPUs (AMD EPYC).", "HSE06 DFPT permittivity and Born charges with their ground state (28 atoms, 8 k-points, spin-polarised): 15 min on 16 vCPUs (AMD EPYC).", "PBEsol+U single point (28 atoms, 36 k-points, spin-polarised): 19 s on 4 vCPUs (Intel Xeon).", "PBEsol+U single point, 2 runs (28 atoms, 150 k-points, spin-polarised): 11 to 17 s each on 16 vCPUs (AMD EPYC).", "PBEsol+U single point with band energies, 4 runs (28 atoms, 150 k-points, spin-polarised): from 7 s (bands at 4 k-points) to 24 s (bands at 72 k-points) on 16 vCPUs (AMD EPYC), summing to 55 s.", "PBEsol+U DFPT permittivity and Born charges with their ground state (28 atoms, 8 k-points, spin-polarised): 56 s on 16 vCPUs (AMD EPYC).", "PBEsol+U DFPT permittivity and Born charges with their ground state (28 atoms, 72 k-points, further k-points of its own for the field's response, spin-polarised): 90 s on 16 vCPUs (AMD EPYC).", "PBEsol+U relaxation (28 atoms, 36 k-points, spin-polarised, 5 steps): 9 s on 16 vCPUs (AMD EPYC).", "PBEsol+U DFPT Γ-point phonons, permittivity and Born charges with their ground state (28 atoms, 72 k-points, further k-points of its own for the field's response, spin-polarised): 8.1 min on 16 vCPUs (AMD EPYC).", "Together these used 9.7 vCPU-hours."]}}